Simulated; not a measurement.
{"formula": "ThCu4Si3", "space_group": "P4/mmm", "property": "orbital make-up of the electronic states", "method": {"name": "r²SCAN, with Löwdin's projections of the states", "program": "our DFT code", "known_error": "In our tests on 61 crystals, our DFT code and VASP agreed within 0.05 eV on a centre and 1 point on a share nine times in ten, but another choice of orbitals often changes a share by 10 to 60% of itself, and typically moves a centre by 0.1 eV, or by 0.3 for an early metal's d and 0.7 for a metal's p."}, "notes": ["Our DFT code projects the states on free atoms' orbitals, made orthogonal by Löwdin's method, and our own script averages over energy, so counts and shares are approximate.", "A shell's centre is the mean energy of the middle 80% of its filled states, over all its element's atoms, and its marks are the means around their 10% and 90% points. Its count includes its share of the bonds, so a formally empty shell has one too.", "Energies are from the Fermi level, and states are counted down to −12 eV, or −17 for Th 6d and Si 3p. A shell may have gaps between its marks, so its centre is a mean and needn't be a level. Weight in a distant band can pull a mark far out, and the centre too.", "Densities of states are of both spins, and are converged to about 5%, except beside narrow peaks and in dips. Those at the Fermi level are averaged over about 0.1 eV, so beside a steep edge they take in its tail.", "The rest of the states lies in shells that aren't named, such as most elements' outer s, or in no orbital, as between the atoms. Most metals' empty p shells aren't projected on, so their neighbours' counts and shares take in part of that weight.", "The d shell of Th is wide enough to take in part of the neighbours' states, so its weight in the filled states and at the Fermi level can be too high.", "The f shell of Th is empty in the free atom, so its count is mixed in from other states, and its weight in the filled states and at the Fermi level depends much on the projection.", "These states are calculated without spin–orbit coupling, which would split Th 5f and Th 6d."], "values": {"filled_shells": {"Th 6d": {"electrons_per_atom": 3.1, "centre_eV": -3.15, "lower_mark_eV": -8.4, "upper_mark_eV": -0.6}, "Th 5f": {"electrons_per_atom": 0.5, "centre_eV": -2.16, "lower_mark_eV": -5.8, "upper_mark_eV": -0.3}, "Cu 3d": {"electrons_per_atom": 9.7, "centre_eV": -3.62, "lower_mark_eV": -4.7, "upper_mark_eV": -2.4}, "Si 3p": {"electrons_per_atom": 3.2, "centre_eV": -3.58, "lower_mark_eV": -6.5, "upper_mark_eV": -0.8}}, "states_at_the_fermi_level_per_eV_per_atom": 0.25, "mean_states_per_eV_per_atom_in_ranges_from_the_fermi_level": {"−1.5 to 0 eV": 0.44, "−0.3 to 0 eV": 0.28, "0 to 0.3 eV": 0.26, "0 to 1.5 eV": 0.26}, "shares_at_the_fermi_level_percent": {"Si 3p": 39, "Cu 3d": 19, "Th 6d": 17, "Th 5f": 12, "the rest": 14}, "states_at_the_fermi_level_per_eV_per_atom_of_its_element": {"Th 6d": 0.34, "Th 5f": 0.24, "Cu 3d": 0.097, "Si 3p": 0.26}}, "structure": {"cell": {"a": 4.068, "c": 7.49}, "sites": [["Th", "1a", 0, 0, 0], ["Cu", "4i", 0, 0.5, 0.3284], ["Si", "1b", 0, 0, 0.5], ["Si", "2h", 0.5, 0.5, 0.1592]], "relaxed_in": "r²SCAN", "starting_structure": "a calculated one from the Alexandria database"}, "ground_state": {"method": "r²SCAN", "program": "our DFT code", "energy_above_hull_meV_per_atom": 24, "magnetic_order": "none"}, "notes_on_the_results": {"notes": ["Within 1.5 eV of the Fermi level the density of states, per eV and atom and averaged over about 0.1 eV, is highest (0.57) at −1.35 eV. Within 1.5 eV of the Fermi level it is lowest (0.17) at +1.00 eV."]}, "run_times": {"this_property": ["Our DFT code, r²SCAN single point with density of states (8 atoms, 405 k-points, 2,304-point k-mesh for the density of states): 25 s on 16 vCPUs (Intel Xeon)."]}}